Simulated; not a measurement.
{"formula": "NpHCl6", "space_group": "P-1", "property": "band gap", "method": {"name": "HSE06, without phonons or spin–orbit coupling", "program": "dft", "known_error": "We have no test on such magnets, and in our tests on four magnetic dioxides of actinides HSE06 missed the measured gap by 0.3 eV on average."}, "notes": ["Whether the gap is direct is judged in the zone of the magnetic cell, which is twice as large as the crystal's primitive cell and folds its bands.", "Spin–orbit coupling, which is left out, splits a partly filled f shell, and may change this gap markedly.", "The remaining notes are on the crystal's structure and ground state.", "A partly filled 5f shell has several states in r²SCAN, and a calculation can end in one that is up to 0.1 eV per atom above the lowest, with another gap and another ranking of the magnetic orders.", "The ground state's moments on neptunium are the spins alone, without the orbital moments that spin–orbit coupling brings. The real moments on neptunium, and their order, may be quite different, or they may vanish.", "r²SCAN puts the filled 5f levels of neptunium too high and the empty ones too low, so the real gap may be much wider than r²SCAN's, as it was by 1.5 to 2 eV in our tests of three dioxides.", "r²SCAN+rVV10 can choose the wrong magnetic order, or give one to a crystal that really has none."], "caution": "The crystal's structure or ground state is in some doubt; see the notes after the results.", "structure": {"cell": {"a": 6.383, "b": 6.273, "c": 6.807, "alpha": 88.87, "beta": 117.25, "gamma": 117.43}, "sites": [["Np", "1a", 0, 0, 0], ["H", "1e", 0.5, 0.5, 0], ["Cl", "2i", 0.1358, 0.8942, 0.749], ["Cl", "2i", 0.1808, 0.7736, 0.2622], ["Cl", "2i", 0.4881, 0.4192, 0.2146]], "relaxed_in": "r²SCAN+rVV10", "starting_structure": "a calculated one from the Alexandria database"}, "values": {"band_gap_eV": 2.85, "gap_type": "direct", "least_direct_gap_eV": 2.85, "band_gap_with_spin_orbit_eV": null}, "ground_state": {"method": "r²SCAN+rVV10", "program": "dft", "energy_above_hull_meV_per_atom": 34, "band_gap_eV": 1.29, "band_gap_with_spin_orbit_eV": 1.17, "magnetic_order": "antiferromagnetic", "kind_of_order_is_decided_in_this_method": false}, "notes_on_the_results": {"notes": ["HSE06 with spin–orbit coupling isn't set up here for magnets. The change that the coupling makes in r²SCAN+rVV10 would leave a gap of 2.73 eV, but what it does to this partly filled shell there needn't hold in HSE06.", "The remaining notes are on the crystal's structure and ground state.", "The crystal's relaxation moved far from the starting structure.", "The magnetic order is undecided, since the lowest states are too close to rank with confidence.", "The gap depends on the order: in r²SCAN+rVV10 and on the same k-points, another state, with a net moment of 2.0 μB per formula unit, has a gap that is 0.08 eV narrower."]}, "run_times": {"this_property": ["HSE06 single point with band energies, 2 runs (16 atoms, 18 k-points, bands at 6 k-points, spin-polarised): 6.8 to 8.9 min each on 16 vCPUs (Intel Xeon).", "PBEsol+U single point, 2 runs (16 atoms, 8 k-points, spin-polarised): 8 to 25 s each on 4 vCPUs (Intel Xeon).", "PBEsol+U search for the lowest filling of the orbitals (16 atoms, 8 k-points, spin-polarised, light settings): 39 s on 4 vCPUs (Intel Xeon).", "Together these used 4.3 vCPU-hours."]}}